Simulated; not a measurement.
{"formula": "Tl3VS4", "space_group": "I-43m", "property": "Seebeck coefficient against doping and temperature", "of": {"carriers": "holes"}, "method": {"name": "Boltzmann equation at a constant relaxation time, on r²SCAN's bands with spin–orbit coupling and without rVV10", "program": "The DFT code and BoltzTraP2 26.3.1", "known_error": "In our only tests with gaps over 1 eV in r²SCAN, on three oxides and TiCoSb, whose gaps reach 2.2 eV, it fell short of all 14 measured coefficients, typically by a third."}, "notes": ["BoltzTraP2 interpolated the bands from 75 k-points that symmetry leaves distinct, and misses further points near the edges by about 3 meV.", "Each mass is that of one parabolic band with as many holes and the same conductivity or Seebeck coefficient.", "While one sign of carrier conducts, the coefficient depends on how the relaxation time changes with energy, and not on its length. The second set of values has scattering in proportion to the density of states, which in doped crystals missed measurements by more, nearly always falling short, and sometimes had the wrong sign.", "Doping only moves the Fermi level in the static crystal's bands, which is crude at 10²¹ per cm³. Phonon drag and polarons are left out, and whether the crystal can be so doped or so heated isn't calculated.", "The remaining notes are on the crystal's structure and ground state.", "The gap in r²SCAN+rVV10 is typically 20 to 30% too narrow, by our tests."], "caution": "Some of these results are doubtful; see the notes after them.", "values": {"net_doping_per_cm3": [1e+18, 1e+19, 1e+20, 1e+21], "seebeck_coefficient_microvolt_per_K": {"300 K": [722, 524, 328, 147], "600 K": [805, 607, 409, 216], "900 K": [847, 649, 451, 254]}, "seebeck_coefficient_with_scattering_by_density_of_states_microvolt_per_K": {"300 K": [655, 457, 262, 94], "600 K": [757, 559, 362, 176], "900 K": [817, 619, 421, 230]}, "conductivity_over_relaxation_time_1e18_per_ohm_m_s": {"300 K": [0.016, 0.16, 1.6, 14], "600 K": [0.012, 0.12, 1.2, 11], "900 K": [0.0095, 0.095, 0.94, 9.0]}, "fermi_level_below_the_valence_band_top_eV": {"300 K": [-0.15, -0.1, -0.03, 0.04], "600 K": [-0.37, -0.25, -0.13, 0.0], "900 K": [-0.61, -0.43, -0.25, -0.06]}, "conductivity_mass_in_electron_masses": {"300 K": [1.8, 1.8, 1.8, 2.0], "600 K": [2.4, 2.4, 2.4, 2.6], "900 K": [3.0, 3.0, 3.0, 3.1]}, "seebeck_mass_in_electron_masses": {"300 K": [5.9, 5.9, 5.9, 5.9], "600 K": [5.6, 5.6, 5.6, 5.5], "900 K": [5.2, 5.2, 5.2, 5.1]}, "highest_power_factor_over_relaxation_time_1e10_W_per_m_K2_s": {"300 K": 30, "600 K": 50, "900 K": 58}, "doping_at_that_power_factor_per_cm3": {"300 K": 8e+20, "600 K": 1e+21, "900 K": 1e+21}, "seebeck_coefficient_at_that_power_factor_microvolt_per_K": {"300 K": 164, "600 K": 216, "900 K": 254}, "gap_of_these_bands_eV": 2.1}, "structure": {"cell": {"a": 7.503}, "sites": [["Tl", "6b", 0, 0.5, 0.5], ["V", "2a", 0, 0, 0], ["S", "8c", 0.1657, 0.1657, 0.1657]], "relaxed_in": "r²SCAN+rVV10", "starting_structure": "a measured one from the Crystallography Open Database"}, "ground_state": {"method": "r²SCAN+rVV10", "program": "dft", "energy_above_hull_meV_per_atom": 0, "magnetic_order": "none"}, "notes_on_the_results": {"notes": ["The bands have a gap of 2.10 eV, against a gap of 2.12 eV without spin–orbit coupling.", "Within 0.3 eV of their top, the valence bands have maxima at N (6 valleys), at H (one valley, in one spin–orbit branch, 0.13 eV lower), at H (one valley, 0.16 eV lower) and at H (one valley, shared by 2 bands, 0.27 eV lower). Valleys with a barrier of under 15 meV between them count as one. Where the coupling parts the spins, a valley that is named for a point may lie beside it.", "The highest power factor is sought among the dopings of 10¹⁷ to 10²¹ per cm³ that give the coefficient the carriers' own sign, and leave the Fermi level within 0.5 eV of the gap. At 600 and 900 K it is still rising at one of those limits."]}, "run_times": {"this_property": ["r²SCAN single point, 2 runs (8 atoms): 3 s (4×4×4 k-mesh) and 6 s (6×6×6 k-mesh) on 4 vCPUs (AMD EPYC).", "r²SCAN single point with band energies, 2 runs (8 atoms, 4×4×4 k-mesh): 5 s (bands at 16 k-points) and 6 s (bands at 32 k-points) on 4 vCPUs (AMD EPYC).", "r²SCAN+SOC single point with band energies, 2 runs (8 atoms, 4×4×4 k-mesh): 15 s (bands at 11 k-points) and 22 s (bands at 16 k-points) on 4 vCPUs (AMD EPYC).", "r²SCAN+SOC single point with band energies (8 atoms, 4×4×4 k-mesh, bands at 80 k-points): 19 s on 16 vCPUs (AMD EPYC).", "BoltzTraP2, band interpolation and Boltzmann transport (8 atoms, 22 bands, 75 irreducible k-points): 11 s on 4 vCPUs (AMD EPYC).", "BoltzTraP2, band interpolation and search for valleys (8 atoms, 22 bands, 75 irreducible k-points): 4 s on 4 vCPUs (AMD EPYC).", "Together these used 9.9 vCPU-minutes."]}}